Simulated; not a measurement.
{"formula": "Sc2Fe3Pt", "space_group": "P6_3/mmc", "property": "Bader charges", "method": {"name": "r²SCAN, with Bader's analysis of the density", "program": "our DFT code", "known_error": "In our tests on over 100 crystals, our DFT code's and VASP's mean charges of an element differed by 0.01 e in the median, and by about 0.3 e at most, in perchlorates, where our DFT code's match a calculation with all the electrons."}, "notes": ["A Bader charge is not an oxidation state: in a salt it's usually smaller, and in an alloy it also counts how the atoms share the space.", "Our own script averages the atoms' charges, and gives any maximum of the density on a bond between two like atoms of a non-metal or metalloid to those atoms.", "Electrons between the atoms, as in an electride, count as an atom's unless the density has a maximum there.", "The values leave out spin–orbit coupling.", "The remaining notes are on the crystal's structure and ground state.", "r²SCAN puts the magnetic metals Cr, Fe and Co too low in energy beside many of their compounds, so one that has been made can seem unstable, most of all where that element is among its competing phases.", "r²SCAN can give a metal moments that are too large, or that the real one lacks, and can choose the wrong order."], "structure": {"cell": {"a": 5.004, "c": 8.543}, "sites": [["Sc", "4f", "1/3", "2/3", 0.0631], ["Fe", "6h", 0.8278, 0.6556, 0.25], ["Pt", "2a", 0, 0, 0]], "relaxed_in": "r²SCAN", "starting_structure": "a calculated one from the Alexandria database"}, "values": {"mean_charges_e": {"Sc": 1.5, "Fe": -0.35, "Pt": -1.96}, "mean_basin_volumes_Å3": {"Sc": 11.1, "Fe": 15.4, "Pt": 24.3}}, "ground_state": {"method": "r²SCAN", "program": "our DFT code", "energy_above_hull_meV_per_atom": 47, "magnetic_order": "ferrimagnetic"}, "run_times": {"this_property": ["Our DFT code, r²SCAN single point with Bader charges (12 atoms, 600 k-points, spin-polarised): 41 s on 16 vCPUs (AMD EPYC)."]}}